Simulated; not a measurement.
{"formula": "CuFe2InSe4", "space_group": "I-42m", "property": "electronic permittivity and Born charges", "method": {"name": "HSE06 perturbation theory, with the ions held, on the structure from r²SCAN, in its magnetic order", "program": "dft", "known_error": "In our tests of HSE06 on 15 magnetic insulators, beside four in which it gave no value or didn't finish, the electronic permittivity was typically 6% from the measured one, and no crystal's mean error was much over 10%, except in two compounds of Eu, whose values were 20 and 51% too high."}, "notes": ["The indices and the reflectance, at normal incidence, hold well below the gap and above the vibrations, and the polarisability is by Clausius and Mossotti's relation. A single permittivity is a mean over directions, and the single index and the reflectance follow from the mean electronic permittivity. The principal indices are listed lowest first, and the birefringence is their spread.", "Tensors have x along a and y in the plane of a and b, and a Born tensor is that of the atom at its site's listed position, with a row for each direction of the field.", "The structure's stability wasn't tested in HSE06.", "The remaining notes are on the crystal's structure and ground state.", "r²SCAN's large moments can open a gap in a chalcogenide or pnictide of Fe, Co or Ni that is really a metal, as FeSe is, though a real gap may also be over twice as wide.", "r²SCAN can choose the wrong magnetic order, or give one to a crystal that really has none."], "caution": "Some of these results are doubtful; see the notes after them.", "values": {"electronic_permittivity": 7.38, "refractive_index": 2.72, "principal_refractive_indices": [2.623, 2.761, 2.761], "birefringence": 0.138, "reflectance_below_the_gap": 0.213, "electronic_polarisability_Å3_per_formula_unit": 30.5, "electronic_permittivity_tensor": [[7.62, 0, 0], [0, 7.62, 0], [0, 0, 6.88]], "born_charges_e": [{"site": "Cu", "mean": 0.79, "tensor": [[0.73, 0, 0], [0, 0.73, 0], [0, 0, 0.89]]}, {"site": "Fe", "mean": 1.91, "tensor": [[2.15, -0.23, 0], [0.23, 2.15, 0], [0, 0, 1.44]]}, {"site": "In", "mean": 2.74, "tensor": [[2.63, 0, 0], [0, 2.63, 0], [0, 0, 2.96]]}, {"site": "Se", "mean": -1.84, "tensor": [[-1.91, 0.13, 0.32], [0.13, -1.91, 0.32], [0.2, 0.2, -1.68]]}]}, "structure": {"cell": {"a": 5.681, "c": 11.637}, "sites": [["Cu", "2a", 0, 0, 0], ["Fe", "4d", 0, 0.5, 0.25], ["In", "2b", 0, 0, 0.5], ["Se", "8i", 0.2344, 0.2344, 0.1293]], "relaxed_in": "r²SCAN", "starting_structure": "a calculated one from the Materials Project"}, "ground_state": {"method": "r²SCAN", "program": "dft", "energy_above_hull_meV_per_atom": 55, "magnetic_order": "antiferromagnetic"}, "notes_on_the_results": {"notes": ["Where the gap without exact exchange is narrow or closed, as it is here, HSE06's electronic permittivity can be far off."]}, "run_times": {"this_property": ["HSE06 single point (8 atoms, 75 k-points, spin-polarised): 53 s on 16 vCPUs (AMD EPYC).", "HSE06 DFPT permittivity and Born charges with their ground state (8 atoms, 75 k-points, further k-points of its own for the field's response, spin-polarised): 7.9 min on 32 vCPUs (AMD EPYC).", "Together these used 4.4 vCPU-hours."]}}